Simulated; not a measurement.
{"material": "PtTe₂ on SiGe(001)", "family": "metallic compounds on silicon and germanium", "design": {"semiconductor": "SiGe", "face": "(001)", "contact": "PtTe2"}, "name": "PtTe₂ on SiGe(001)", "semiconductor": "SiGe", "semiconductor_face": "(001)", "contact": "PtTe2", "contact_structure": "relaxed from COD 1537197", "contact_space_group": "P-3m1", "spin": "none, so any magnetic order is left out", "terminating_element": null, "segregated_element": null, "method": "Periodic cells of alternating semiconductor and contact, each with two interfaces and its own orientation of the contact, which takes the strain. The learned potential PET-MAD chose each cell's endings and arrangement. Our DFT code then relaxed all but the semiconductor's middle in r²SCAN (PAW, 480 eV). A barrier joins r²SCAN's Fermi level to the bulk's HSE06 band edges through the electrostatic potential in that middle, with spin–orbit coupling in the valence edge. It and the interface energy are means of the cell's two interfaces. The interface energy is against the bulk semiconductor and the strained contact, whose strain energy is the learned potential's, at the chemical potentials given, which are in the middle of any range that is left free, and against the pure element for any added atoms. That with no reservoir has each cell at the potentials that favour it least, of those that the two crystals allow. A relaxation has settled once its forces are under 0.12 eV/Å and the next step promises under 0.03 eV, or once they are under 0.35 eV/Å and two steps have gained under 0.03 eV.", "check_against_measurements": {"summary": "This method failed its comparison with measurements on such contacts. Against published barriers of 12 compound contacts on Si and Ge, half of them sputtered nitrides and most with one reading, it was 0.30 eV off (root mean square). The difference between two contacts was 0.36 eV off, which is worse than the 0.26 eV of predicting none, and had the right sign in only 7 of 18 pairs that differ by 0.2 eV or more. Three of the nitrides, including the worst miss, had an amorphous layer at the interface, which the calculation lacks, but it fails without them too. SiGe and interface energies are unchecked. So these values are this method's, and aren't known to be a real contact's.", "properties": {}}, "notes": ["every interface is clean and at 0 K; the search lets the outer 3 to 4 Å of each crystal mix, which for a reactive metal can take up most or all of the contact, as that may be only 11 Å thick", "the search is short and can miss the lowest arrangement, and the barriers have no image lowering or band bending", "the k-mesh is shifted to leave out the zone's centre, so states at a band's very edge aren't sampled; a negative barrier means that the Fermi level lies in the band, and its size is rough", "VASP supplied the band edges' small steps from the k-mesh to the true extrema, and the spin–orbit shift", "SiGe is an ordered crystal, which stands for the alloy with equal parts"], "caution": "Some of these results are doubtful; see the notes after them.", "electron_barrier_eV": 0.63, "hole_barrier_eV": 0.4, "hse06_band_gap_eV": 1.03, "interface_energy_J_per_m2": 0.65, "interface_energy_with_no_reservoir_J_per_m2": 0.68, "values_are": "means over the cells", "cells_without_a_result": 0, "barrier_standard_error_eV": 0.12, "barrier_standard_error_is": "from these cells' scatter", "chemical_potentials_against_the_elements_eV": {"Si": 0.01, "Ge": 0.01, "Pt": -0.65, "Te": -0.32}, "cells": [{"contact_face": "(01-11)", "contact_strains_percent": [3.9, -2.0], "area_angstrom2": 107.6, "formula": "Ge56Pt20Si56Te40", "electron_barrier_eV": 0.66, "hole_barrier_eV": 0.38, "interface_energy_J_per_m2": 0.55, "k_mesh": [4, 2, 1], "largest_force_eV_per_angstrom": 0.065, "relaxation_settled": true, "thickest_mixed_layer_angstrom": 0.0, "contact_atoms": 60, "contact_atoms_over_3.6_angstrom_from_the_semiconductors": 40, "structure_from_the_learned_potential": {"lattice_angstrom": [[3.921, 7.841, 0.0], [-11.762, 3.921, 0.0], [7.454, 0.148, 37.567]], "species": ["Te", "Te", "Pt", "Te", "Pt", "Pt", "Pt", "Te", "Te", "Te", "Pt", "Te", "Te", "Pt", "Pt", "Te", "Te", "Te", "Pt", "Te", "Ge", "Ge", "Ge", "Ge", "Ge", "Ge", "Ge", "Si", "Si", "Si", "Si", "Si", "Si", "Si", "Ge", "Ge", "Ge", "Ge", "Ge", "Ge", "Ge", "Si", "Si", "Si", "Si", "Si", "Si", "Si", "Ge", "Ge", "Ge", "Ge", "Ge", "Ge", "Ge", "Si", "Si", "Si", "Si", "Si", "Si", "Si", "Ge", "Ge", "Ge", "Ge", "Ge", "Ge", "Ge", "Si", "Si", "Si", "Si", "Si", "Si", "Si", "Ge", "Ge", "Ge", "Ge", "Ge", "Ge", "Ge", "Si", "Si", "Si", "Si", "Si", "Si", "Si", "Ge", "Ge", "Ge", "Ge", "Ge", "Ge", "Ge", "Si", "Si", "Si", "Si", "Si", "Si", "Si", "Ge", "Ge", "Ge", "Ge", "Ge", "Ge", "Ge", "Si", "Si", "Si", "Si", "Si", "Si", "Si", "Ge", "Ge", "Ge", "Ge", "Ge", "Ge", "Ge", "Si", "Si", "Si", "Si", "Si", "Si", "Si", "Pt", "Te", "Te", "Pt", "Te", "Te", "Te", "Pt", "Te", "Pt", "Te", "Te", "Te", "Pt", "Pt", "Pt", "Te", "Pt", "Te", "Te", "Te", "Te", "Te", "Te", "Te", "Te", "Te", "Te", "Pt", "Pt", "Pt", "Pt", "Te", "Te", "Te", "Te", "Te", "Te", "Te", "Te"], "cartesian_positions_angstrom": [[-0.666, 2.908, -15.593], [-8.528, 7.76, -15.582], [-10.036, 5.542, -15.872], [-0.68, 9.849, -15.565], [1.713, 8.56, -15.838], [-6.096, 6.577, -15.856], [-2.188, 7.622, -15.813], [-4.615, 8.818, -15.524], [-2.988, 4.375, -12.791], [0.939, 5.05, -12.71], [-0.562, 2.847, -12.851], [-7.018, 3.308, -12.438], [-10.004, 5.405, -13.192], [-8.418, 7.492, -12.833], [-4.514, 2.146, -12.794], [1.712, 8.613, -13.122], [-7.094, 9.84, -12.563], [-5.927, 6.534, -13.171], [-4.536, 8.831, -12.777], [-2.09, 7.733, -13.084], [-0.134, 2.646, -10.378], [0.097, 5.14, -10.18], [-4.059, 2.398, -10.339], [-3.968, 9.513, -10.444], [-7.939, 6.802, -10.423], [-3.889, 4.944, -10.285], [-7.74, 9.274, -10.057], [-9.863, 6.053, -9.133], [-1.964, 5.767, -9.072], [-2.042, 2.042, -9.058], [1.986, 5.854, -8.929], [-2.051, 9.749, -9.028], [-5.927, 5.927, -9.25], [-5.778, 9.836, -8.912], [1.957, 7.897, -7.683], [-9.808, 4.049, -7.699], [-1.938, 7.776, -7.677], [-6.012, 3.962, -7.724], [1.982, 3.918, -7.52], [-5.759, 7.794, -7.637], [-1.983, 3.908, -7.549], [-0.0, 0.022, -6.277], [-0.008, 3.917, -6.197], [-7.887, 3.952, -6.25], [-7.764, 7.824, -6.239], [0.011, 7.834, -6.263], [-4.011, 3.934, -6.272], [-3.857, 7.816, -6.226], [0.0, 1.96, -4.852], [0.0, 5.881, -4.852], [-7.841, 5.881, -4.852], [-7.841, 9.802, -4.852], [-3.921, 1.96, -4.852], [-3.921, 5.881, -4.852], [-3.921, 9.802, -4.852], [-5.881, 9.802, -3.465], [-9.802, 5.881, -3.465], [-5.881, 1.96, -3.465], [-5.881, 5.881, -3.465], [1.96, 5.881, -3.465], [-1.96, 1.96, -3.465], [-1.96, 5.881, -3.465], [-9.802, 3.921, -2.079], [1.96, 3.921, -2.079], [-5.881, 3.921, -2.079], [-5.881, 7.841, -2.079], [1.96, 7.841, -2.079], [-1.96, 3.921, -2.079], [-1.96, 7.841, -2.079], [-3.921, 7.841, -0.693], [-7.841, 3.921, -0.693], [0.0, 7.841, -0.693], [-3.921, 3.921, -0.693], [-7.841, 7.841, -0.693], [0.0, 0.0, -0.693], [0.0, 3.921, -0.693], [-3.921, 9.802, 0.693], [-7.841, 5.881, 0.693], [-3.921, 1.96, 0.693], [-3.921, 5.881, 0.693], [-7.841, 9.802, 0.693], [0.0, 1.96, 0.693], [0.0, 5.881, 0.693], [-1.96, 5.881, 2.079], [-5.881, 1.96, 2.079], [1.96, 5.881, 2.079], [-1.96, 1.96, 2.079], [-5.881, 5.881, 2.079], [-5.881, 9.802, 2.079], [-9.802, 5.881, 2.079], [-1.96, 7.841, 3.465], [-5.881, 3.921, 3.465], [1.96, 7.841, 3.465], [-1.96, 3.921, 3.465], [-5.881, 7.841, 3.465], [-9.802, 3.921, 3.465], [1.96, 3.921, 3.465], [0.0, 3.921, 4.852], [0.0, 7.841, 4.852], [-7.841, 7.841, 4.852], [0.0, 0.0, 4.852], [-3.921, 3.921, 4.852], [-3.921, 7.841, 4.852], [-7.841, 3.921, 4.852], [0.096, 5.868, 6.262], [-3.937, 1.968, 6.27], [-7.788, 9.77, 6.247], [-0.071, 1.986, 6.223], [-3.913, 5.885, 6.185], [-3.911, 9.775, 6.283], [-7.924, 5.899, 6.229], [-5.908, 5.887, 7.516], [2.094, 5.851, 7.722], [-1.934, 5.906, 7.543], [-9.926, 5.928, 7.634], [-5.87, 9.671, 7.701], [-1.984, 2.03, 7.68], [-1.956, 9.743, 7.704], [-5.906, 3.95, 8.92], [2.01, 3.881, 9.228], [-5.823, 7.675, 9.124], [2.046, 7.906, 9.02], [-9.888, 3.883, 8.894], [-1.874, 7.757, 9.063], [-1.962, 4.035, 9.05], [-7.747, 6.857, 10.388], [-7.942, 4.512, 10.062], [-4.018, 4.706, 10.166], [-3.785, 7.063, 10.347], [-0.031, 4.877, 10.26], [0.156, 7.279, 10.322], [0.06, 0.197, 10.45], [-7.276, 6.251, 12.699], [1.985, 3.263, 13.057], [-4.852, 4.75, 12.605], [0.61, 0.958, 12.642], [3.116, 6.458, 12.341], [-5.682, 8.335, 13.076], [-1.842, 2.05, 12.969], [0.59, 7.632, 12.66], [-1.708, 9.031, 13.0], [-3.371, 6.969, 12.715], [-8.583, 3.878, 12.469], [-0.934, 5.41, 12.663], [-7.147, 5.967, 15.478], [2.182, 3.224, 15.746], [-1.727, 2.173, 15.704], [-5.642, 8.189, 15.758], [0.699, 0.976, 15.438], [-1.705, 9.084, 15.723], [0.683, 7.785, 15.471], [-3.252, 6.898, 15.491], [-8.007, 2.536, 16.035], [-4.098, 3.44, 16.025], [3.694, 5.467, 16.024], [-0.228, 4.412, 16.048], [-1.705, 2.227, 18.422], [2.234, 3.255, 18.455], [-1.723, 9.114, 18.434], [-5.632, 8.181, 18.456], [-4.109, 3.473, 18.719], [-0.187, 4.45, 18.733], [-8.031, 2.552, 18.735], [3.728, 5.497, 18.724], [-10.437, 3.798, 19.04], [-6.497, 4.753, 19.021], [1.308, 6.695, 19.004], [-2.59, 5.687, 18.999], [-4.133, 3.494, 21.425], [-0.156, 4.484, 21.437], [-8.041, 2.584, 21.434], [3.768, 5.53, 21.414]]}, "structure_relaxed_in_r2scan": {"lattice_angstrom": [[3.921, 7.841, 0.0], [-11.762, 3.921, 0.0], [7.488, 0.191, 37.508]], "species": ["Te", "Te", "Pt", "Te", "Pt", "Pt", "Pt", "Te", "Te", "Te", "Pt", "Te", "Te", "Pt", "Pt", "Te", "Te", "Te", "Pt", "Te", "Ge", "Ge", "Ge", "Ge", "Ge", "Ge", "Ge", "Si", "Si", "Si", "Si", "Si", "Si", "Si", "Ge", "Ge", "Ge", "Ge", "Ge", "Ge", "Ge", "Si", "Si", "Si", "Si", "Si", "Si", "Si", "Ge", "Ge", "Ge", "Ge", "Ge", "Ge", "Ge", "Si", "Si", "Si", "Si", "Si", "Si", "Si", "Ge", "Ge", "Ge", "Ge", "Ge", "Ge", "Ge", "Si", "Si", "Si", "Si", "Si", "Si", "Si", "Ge", "Ge", "Ge", "Ge", "Ge", "Ge", "Ge", "Si", "Si", "Si", "Si", "Si", "Si", "Si", "Ge", "Ge", "Ge", "Ge", "Ge", "Ge", "Ge", "Si", "Si", "Si", "Si", "Si", "Si", "Si", "Ge", "Ge", "Ge", "Ge", "Ge", "Ge", "Ge", "Si", "Si", "Si", "Si", "Si", "Si", "Si", "Ge", "Ge", "Ge", "Ge", "Ge", "Ge", "Ge", "Si", "Si", "Si", "Si", "Si", "Si", "Si", "Pt", "Te", "Te", "Pt", "Te", "Te", "Te", "Pt", "Te", "Pt", "Te", "Te", "Te", "Pt", "Pt", "Pt", "Te", "Pt", "Te", "Te", "Te", "Te", "Te", "Te", "Te", "Te", "Te", "Te", "Pt", "Pt", "Pt", "Pt", "Te", "Te", "Te", "Te", "Te", "Te", "Te", "Te"], "cartesian_positions_angstrom": [[-0.648, 2.879, -15.568], [-8.531, 7.711, -15.534], [-10.046, 5.478, -15.811], [-0.682, 9.856, -15.541], [1.7, 8.542, -15.804], [-6.098, 6.535, -15.794], [-2.206, 7.62, -15.795], [-4.628, 8.817, -15.491], [-2.985, 4.406, -12.786], [0.969, 5.039, -12.682], [-0.553, 2.858, -12.843], [-6.993, 3.305, -12.435], [-10.032, 5.403, -13.127], [-8.407, 7.469, -12.81], [-4.501, 2.149, -12.804], [1.7, 8.625, -13.082], [-7.057, 9.804, -12.543], [-5.941, 6.493, -13.108], [-4.525, 8.799, -12.767], [-2.099, 7.694, -13.069], [-0.141, 2.674, -10.36], [0.104, 5.159, -10.154], [-4.07, 2.428, -10.337], [-3.966, 9.525, -10.434], [-7.941, 6.817, -10.39], [-3.883, 4.964, -10.27], [-7.726, 9.273, -10.021], [-9.868, 6.038, -9.127], [-1.957, 5.78, -9.058], [-2.049, 2.021, -9.062], [1.993, 5.876, -8.917], [-2.041, 9.734, -9.014], [-5.929, 5.92, -9.239], [-5.766, 9.852, -8.888], [1.962, 7.901, -7.666], [-9.803, 4.056, -7.677], [-1.936, 7.774, -7.662], [-6.008, 3.955, -7.716], [1.98, 3.918, -7.526], [-5.762, 7.788, -7.635], [-1.98, 3.899, -7.556], [-0.001, 0.024, -6.268], [-0.008, 3.916, -6.196], [-7.882, 3.952, -6.239], [-7.77, 7.822, -6.239], [0.015, 7.833, -6.256], [-4.002, 3.934, -6.27], [-3.86, 7.816, -6.221], [0.0, 1.96, -4.852], [0.0, 5.881, -4.852], [-7.841, 5.881, -4.852], [-7.841, 9.802, -4.852], [-3.921, 1.96, -4.852], [-3.921, 5.881, -4.852], [-3.921, 9.802, -4.852], [-5.881, 9.802, -3.465], [-9.802, 5.881, -3.465], [-5.881, 1.96, -3.465], [-5.881, 5.881, -3.465], [1.96, 5.881, -3.465], [-1.96, 1.96, -3.465], [-1.96, 5.881, -3.465], [-9.802, 3.921, -2.079], [1.96, 3.921, -2.079], [-5.881, 3.921, -2.079], [-5.881, 7.841, -2.079], [1.96, 7.841, -2.079], [-1.96, 3.921, -2.079], [-1.96, 7.841, -2.079], [-3.921, 7.841, -0.693], [-7.841, 3.921, -0.693], [0.0, 7.841, -0.693], [-3.921, 3.921, -0.693], [-7.841, 7.841, -0.693], [0.0, 0.0, -0.693], [0.0, 3.921, -0.693], [-3.921, 9.802, 0.693], [-7.841, 5.881, 0.693], [-3.921, 1.96, 0.693], [-3.921, 5.881, 0.693], [-7.841, 9.802, 0.693], [0.0, 1.96, 0.693], [0.0, 5.881, 0.693], [-1.96, 5.881, 2.079], [-5.881, 1.96, 2.079], [1.96, 5.881, 2.079], [-1.96, 1.96, 2.079], [-5.881, 5.881, 2.079], [-5.881, 9.802, 2.079], [-9.802, 5.881, 2.079], [-1.96, 7.841, 3.465], [-5.881, 3.921, 3.465], [1.96, 7.841, 3.465], [-1.96, 3.921, 3.465], [-5.881, 7.841, 3.465], [-9.802, 3.921, 3.465], [1.96, 3.921, 3.465], [0.0, 3.921, 4.852], [0.0, 7.841, 4.852], [-7.841, 7.841, 4.852], [0.0, 0.0, 4.852], [-3.921, 3.921, 4.852], [-3.921, 7.841, 4.852], [-7.841, 3.921, 4.852], [0.085, 5.868, 6.271], [-3.937, 1.968, 6.259], [-7.799, 9.769, 6.238], [-0.064, 1.987, 6.22], [-3.912, 5.887, 6.195], [-3.915, 9.775, 6.271], [-7.914, 5.9, 6.24], [-5.9, 5.887, 7.529], [2.091, 5.855, 7.715], [-1.939, 5.909, 7.559], [-9.924, 5.93, 7.634], [-5.876, 9.672, 7.673], [-1.985, 2.026, 7.662], [-1.96, 9.739, 7.675], [-5.913, 3.927, 8.912], [2.014, 3.885, 9.237], [-5.812, 7.695, 9.128], [2.048, 7.916, 9.015], [-9.907, 3.869, 8.881], [-1.864, 7.781, 9.072], [-1.963, 4.019, 9.051], [-7.73, 6.841, 10.36], [-7.956, 4.505, 10.017], [-4.027, 4.698, 10.128], [-3.772, 7.054, 10.337], [-0.04, 4.876, 10.241], [0.17, 7.279, 10.324], [0.06, 0.202, 10.448], [-7.28, 6.261, 12.679], [2.003, 3.286, 13.021], [-4.891, 4.758, 12.573], [0.598, 0.97, 12.651], [3.086, 6.456, 12.344], [-5.658, 8.326, 13.026], [-1.822, 2.078, 12.981], [0.58, 7.617, 12.686], [-1.686, 9.006, 12.984], [-3.375, 6.946, 12.718], [-8.615, 3.901, 12.444], [-0.934, 5.365, 12.67], [-7.148, 6.001, 15.441], [2.178, 3.249, 15.706], [-1.712, 2.153, 15.708], [-5.641, 8.237, 15.713], [0.714, 0.954, 15.411], [-1.699, 9.085, 15.71], [0.682, 7.759, 15.458], [-3.275, 6.912, 15.475], [-7.977, 2.564, 16.003], [-4.06, 3.425, 16.006], [3.704, 5.514, 15.989], [-0.214, 4.416, 16.043], [-1.706, 2.223, 18.422], [2.232, 3.271, 18.409], [-1.742, 9.135, 18.414], [-5.645, 8.224, 18.406], [-4.094, 3.468, 18.714], [-0.17, 4.442, 18.736], [-8.024, 2.582, 18.705], [3.734, 5.524, 18.687], [-10.414, 3.824, 19.001], [-6.457, 4.76, 19.001], [1.334, 6.698, 19.013], [-2.551, 5.669, 19.006], [-4.138, 3.497, 21.415], [-0.142, 4.467, 21.436], [-8.051, 2.625, 21.412], [3.78, 5.552, 21.383]]}}, {"contact_face": "(10-11)", "contact_strains_percent": [3.9, -2.0], "area_angstrom2": 107.6, "formula": "Ge56Pt20Si65Te40", "electron_barrier_eV": 0.73, "hole_barrier_eV": 0.31, "interface_energy_J_per_m2": 0.68, "rough_electron_barriers_at_the_semiconductors_upper_and_lower_faces_from_the_field_in_its_middle_eV": [0.49, 0.96], "k_mesh": [4, 2, 1], "largest_force_eV_per_angstrom": 0.046, "relaxation_settled": true, "thickest_mixed_layer_angstrom": 1.7, "contact_atoms": 60, "contact_atoms_over_3.6_angstrom_from_the_semiconductors": 37, "structure_from_the_learned_potential": {"lattice_angstrom": [[3.921, 7.841, 0.0], [-11.762, 3.921, 0.0], [-2.492, -0.009, 39.037]], "species": ["Pt", "Pt", "Pt", "Pt", "Te", "Te", "Te", "Te", "Si", "Te", "Te", "Pt", "Pt", "Pt", "Pt", "Te", "Te", "Si", "Si", "Si", "Si", "Si", "Si", "Si", "Si", "Ge", "Ge", "Ge", "Ge", "Ge", "Ge", "Ge", "Si", "Si", "Si", "Si", "Si", "Si", "Si", "Ge", "Ge", "Ge", "Ge", "Ge", "Ge", "Ge", "Si", "Si", "Si", "Si", "Si", "Si", "Si", "Ge", "Ge", "Ge", "Ge", "Ge", "Ge", "Ge", "Si", "Si", "Si", "Si", "Si", "Si", "Si", "Ge", "Ge", "Ge", "Ge", "Ge", "Ge", "Ge", "Si", "Si", "Si", "Si", "Si", "Si", "Si", "Ge", "Ge", "Ge", "Ge", "Ge", "Ge", "Ge", "Si", "Si", "Si", "Si", "Si", "Si", "Si", "Ge", "Ge", "Ge", "Ge", "Ge", "Ge", "Ge", "Si", "Si", "Si", "Si", "Si", "Si", "Si", "Ge", "Ge", "Ge", "Ge", "Ge", "Ge", "Ge", "Si", "Si", "Si", "Si", "Si", "Si", "Si", "Ge", "Ge", "Ge", "Ge", "Ge", "Ge", "Ge", "Si", "Si", "Si", "Si", "Si", "Si", "Si", "Te", "Te", "Te", "Te", "Te", "Te", "Te", "Te", "Pt", "Pt", "Pt", "Pt", "Te", "Te", "Te", "Te", "Te", "Te", "Te", "Te", "Pt", "Pt", "Pt", "Pt", "Te", "Te", "Te", "Te", "Te", "Te", "Te", "Te", "Pt", "Pt", "Pt", "Pt", "Te", "Te", "Te", "Te", "Te", "Te", "Te", "Te"], "cartesian_positions_angstrom": [[-8.187, 3.915, -16.292], [3.392, 6.614, -16.365], [-4.37, 5.066, -16.277], [-0.352, 5.824, -16.199], [-7.662, 8.319, -15.159], [0.108, 3.383, -15.132], [-3.864, 2.733, -15.086], [-3.771, 9.434, -15.022], [1.65, 6.121, -14.846], [-6.489, 5.206, -14.659], [-2.305, 6.061, -14.377], [2.038, 4.167, -13.448], [-1.944, 3.521, -13.318], [-5.905, 2.937, -13.292], [-5.79, 8.638, -13.278], [-9.867, 3.65, -13.301], [1.933, 8.366, -13.132], [-2.043, 8.402, -12.769], [-7.744, 8.005, -12.034], [0.088, 3.938, -12.026], [-3.96, 3.707, -11.972], [-7.65, 3.717, -11.831], [-4.128, 7.919, -11.776], [-0.093, 7.895, -11.576], [-11.72, 3.95, -11.562], [-7.767, 5.907, -10.655], [-3.99, 5.792, -10.604], [-0.012, 5.787, -10.456], [0.085, 2.109, -10.407], [-7.894, 9.732, -10.348], [-3.974, 9.77, -10.254], [-3.896, 2.028, -10.259], [-2.034, 5.858, -9.137], [-5.887, 5.864, -9.126], [-9.676, 5.893, -9.111], [1.908, 5.872, -9.003], [-1.884, 1.994, -8.99], [-5.94, 9.82, -8.946], [-1.972, 9.81, -8.941], [-5.889, 7.802, -7.651], [-1.976, 7.794, -7.652], [-9.776, 7.819, -7.644], [-1.955, 3.959, -7.635], [-9.795, 3.969, -7.629], [1.965, 7.849, -7.625], [-5.891, 3.961, -7.624], [0.004, 0.01, -6.239], [0.013, 3.922, -6.253], [-7.843, 3.932, -6.234], [-7.833, 7.834, -6.242], [-0.013, 7.834, -6.251], [-3.92, 3.932, -6.245], [-3.93, 7.829, -6.251], [0.0, 1.96, -4.852], [0.0, 5.881, -4.852], [-7.841, 5.881, -4.852], [-7.841, 9.802, -4.852], [-3.921, 1.96, -4.852], [-3.921, 5.881, -4.852], [-3.921, 9.802, -4.852], [-5.881, 9.802, -3.465], [-9.802, 5.881, -3.465], [-5.881, 1.96, -3.465], [-5.881, 5.881, -3.465], [1.96, 5.881, -3.465], [-1.96, 1.96, -3.465], [-1.96, 5.881, -3.465], [-9.802, 3.921, -2.079], [1.96, 3.921, -2.079], [-5.881, 3.921, -2.079], [-5.881, 7.841, -2.079], [1.96, 7.841, -2.079], [-1.96, 3.921, -2.079], [-1.96, 7.841, -2.079], [-3.921, 7.841, -0.693], [-7.841, 3.921, -0.693], [0.0, 7.841, -0.693], [-3.921, 3.921, -0.693], [-7.841, 7.841, -0.693], [0.0, 0.0, -0.693], [0.0, 3.921, -0.693], [-3.921, 9.802, 0.693], [-7.841, 5.881, 0.693], [-3.921, 1.96, 0.693], [-3.921, 5.881, 0.693], [-7.841, 9.802, 0.693], [0.0, 1.96, 0.693], [0.0, 5.881, 0.693], [-1.96, 5.881, 2.079], [-5.881, 1.96, 2.079], [1.96, 5.881, 2.079], [-1.96, 1.96, 2.079], [-5.881, 5.881, 2.079], [-5.881, 9.802, 2.079], [-9.802, 5.881, 2.079], [-1.96, 7.841, 3.465], [-5.881, 3.921, 3.465], [1.96, 7.841, 3.465], [-1.96, 3.921, 3.465], [-5.881, 7.841, 3.465], [-9.802, 3.921, 3.465], [1.96, 3.921, 3.465], [0.0, 3.921, 4.852], [0.0, 7.841, 4.852], [-7.841, 7.841, 4.852], [0.0, 0.0, 4.852], [-3.921, 3.921, 4.852], [-3.921, 7.841, 4.852], [-7.841, 3.921, 4.852], [0.094, 5.888, 6.239], [-4.012, 1.937, 6.227], [-7.783, 9.8, 6.288], [-0.058, 1.954, 6.237], [-3.909, 5.891, 6.239], [-3.924, 9.796, 6.296], [-7.84, 5.889, 6.171], [-9.787, 5.89, 7.528], [-1.884, 5.886, 7.57], [-5.928, 5.925, 7.589], [-2.086, 1.876, 7.597], [2.039, 5.917, 7.707], [-1.984, 9.717, 7.736], [-5.846, 9.84, 7.77], [-2.027, 3.884, 8.863], [-5.963, 3.947, 8.951], [-9.759, 7.79, 8.97], [-9.86, 4.075, 9.066], [-5.845, 7.817, 9.128], [-1.958, 7.7, 9.16], [1.929, 7.857, 9.161], [-0.048, 3.255, 10.054], [-3.987, 4.58, 10.104], [-3.91, 6.944, 10.393], [-7.877, 4.151, 10.41], [-0.025, 0.867, 10.38], [-7.845, 7.763, 10.455], [0.004, 7.345, 10.567], [-0.395, 4.98, 11.957], [-8.255, 9.774, 11.927], [-7.342, 5.925, 12.122], [-4.175, 10.182, 12.163], [-4.167, 3.354, 12.301], [-11.115, 5.154, 12.779], [-3.362, 7.128, 12.87], [0.685, 8.177, 12.849], [-6.388, 10.596, 13.747], [1.45, 5.73, 13.768], [-2.506, 4.742, 13.843], [-6.376, 3.593, 13.817], [-9.71, 7.361, 15.14], [-5.865, 8.306, 15.115], [-1.861, 2.477, 15.185], [-1.831, 9.127, 15.248], [-0.665, 5.803, 15.507], [-4.69, 4.764, 15.528], [3.267, 6.771, 15.475], [-8.478, 3.79, 15.457], [-3.993, 2.522, 16.86], [-3.99, 9.362, 16.813], [-0.048, 3.53, 16.86], [-7.915, 8.464, 16.844], [-3.346, 7.045, 18.043], [-7.235, 6.136, 18.055], [0.609, 8.042, 18.087], [-11.172, 5.112, 18.098], [-2.155, 3.554, 18.575], [-6.118, 2.545, 18.577], [1.753, 4.564, 18.588], [-6.057, 9.495, 18.57], [-1.515, 8.042, 19.777], [-5.398, 7.157, 19.788], [-1.494, 1.211, 19.826], [-9.326, 6.156, 19.795], [-4.796, 4.855, 21.061], [-8.571, 3.89, 21.013], [-0.957, 5.686, 20.936], [3.137, 6.8, 21.161], [0.328, 8.966, 21.556], [-3.545, 8.122, 21.548], [0.335, 2.224, 21.522], [-7.498, 7.293, 21.463]]}, "structure_relaxed_in_r2scan": {"lattice_angstrom": [[3.921, 7.841, 0.0], [-11.762, 3.921, 0.0], [-2.562, -0.021, 38.99]], "species": ["Pt", "Pt", "Pt", "Pt", "Te", "Te", "Te", "Te", "Si", "Te", "Te", "Pt", "Pt", "Pt", "Pt", "Te", "Te", "Si", "Si", "Si", "Si", "Si", "Si", "Si", "Si", "Ge", "Ge", "Ge", "Ge", "Ge", "Ge", "Ge", "Si", "Si", "Si", "Si", "Si", "Si", "Si", "Ge", "Ge", "Ge", "Ge", "Ge", "Ge", "Ge", "Si", "Si", "Si", "Si", "Si", "Si", "Si", "Ge", "Ge", "Ge", "Ge", "Ge", "Ge", "Ge", "Si", "Si", "Si", "Si", "Si", "Si", "Si", "Ge", "Ge", "Ge", "Ge", "Ge", "Ge", "Ge", "Si", "Si", "Si", "Si", "Si", "Si", "Si", "Ge", "Ge", "Ge", "Ge", "Ge", "Ge", "Ge", "Si", "Si", "Si", "Si", "Si", "Si", "Si", "Ge", "Ge", "Ge", "Ge", "Ge", "Ge", "Ge", "Si", "Si", "Si", "Si", "Si", "Si", "Si", "Ge", "Ge", "Ge", "Ge", "Ge", "Ge", "Ge", "Si", "Si", "Si", "Si", "Si", "Si", "Si", "Ge", "Ge", "Ge", "Ge", "Ge", "Ge", "Ge", "Si", "Si", "Si", "Si", "Si", "Si", "Si", "Te", "Te", "Te", "Te", "Te", "Te", "Te", "Te", "Pt", "Pt", "Pt", "Pt", "Te", "Te", "Te", "Te", "Te", "Te", "Te", "Te", "Pt", "Pt", "Pt", "Pt", "Te", "Te", "Te", "Te", "Te", "Te", "Te", "Te", "Pt", "Pt", "Pt", "Pt", "Te", "Te", "Te", "Te", "Te", "Te", "Te", "Te"], "cartesian_positions_angstrom": [[-8.141, 3.906, -16.321], [3.428, 6.584, -16.349], [-4.344, 5.085, -16.239], [-0.321, 5.813, -16.178], [-7.644, 8.308, -15.116], [0.092, 3.376, -15.081], [-3.852, 2.75, -15.02], [-3.762, 9.438, -14.987], [1.689, 6.072, -14.833], [-6.466, 5.21, -14.624], [-2.304, 6.133, -14.404], [2.026, 4.148, -13.386], [-1.955, 3.652, -13.278], [-5.894, 2.972, -13.252], [-5.804, 8.62, -13.223], [-9.849, 3.715, -13.271], [1.91, 8.163, -13.158], [-2.042, 8.478, -12.684], [-7.73, 7.988, -11.984], [0.069, 3.982, -11.996], [-3.955, 3.747, -11.941], [-7.643, 3.729, -11.784], [-4.133, 7.902, -11.761], [-0.096, 7.856, -11.54], [-11.717, 3.924, -11.558], [-7.771, 5.899, -10.621], [-3.988, 5.804, -10.563], [-0.012, 5.78, -10.396], [0.03, 2.099, -10.428], [-7.874, 9.723, -10.331], [-3.976, 9.767, -10.25], [-3.877, 2.024, -10.27], [-2.032, 5.856, -9.096], [-5.891, 5.875, -9.088], [-9.712, 5.89, -9.118], [1.928, 5.866, -8.978], [-1.897, 1.989, -8.968], [-5.93, 9.809, -8.923], [-1.966, 9.81, -8.948], [-5.89, 7.803, -7.627], [-1.971, 7.803, -7.647], [-9.783, 7.808, -7.64], [-1.963, 3.954, -7.616], [-9.802, 3.97, -7.634], [1.971, 7.844, -7.615], [-5.894, 3.955, -7.623], [0.008, 0.009, -6.235], [0.009, 3.92, -6.246], [-7.846, 3.93, -6.236], [-7.838, 7.83, -6.234], [-0.007, 7.835, -6.248], [-3.928, 3.929, -6.238], [-3.923, 7.833, -6.244], [0.0, 1.96, -4.852], [0.0, 5.881, -4.852], [-7.841, 5.881, -4.852], [-7.841, 9.802, -4.852], [-3.921, 1.96, -4.852], [-3.921, 5.881, -4.852], [-3.921, 9.802, -4.852], [-5.881, 9.802, -3.465], [-9.802, 5.881, -3.465], [-5.881, 1.96, -3.465], [-5.881, 5.881, -3.465], [1.96, 5.881, -3.465], [-1.96, 1.96, -3.465], [-1.96, 5.881, -3.465], [-9.802, 3.921, -2.079], [1.96, 3.921, -2.079], [-5.881, 3.921, -2.079], [-5.881, 7.841, -2.079], [1.96, 7.841, -2.079], [-1.96, 3.921, -2.079], [-1.96, 7.841, -2.079], [-3.921, 7.841, -0.693], [-7.841, 3.921, -0.693], [0.0, 7.841, -0.693], [-3.921, 3.921, -0.693], [-7.841, 7.841, -0.693], [0.0, 0.0, -0.693], [0.0, 3.921, -0.693], [-3.921, 9.802, 0.693], [-7.841, 5.881, 0.693], [-3.921, 1.96, 0.693], [-3.921, 5.881, 0.693], [-7.841, 9.802, 0.693], [0.0, 1.96, 0.693], [0.0, 5.881, 0.693], [-1.96, 5.881, 2.079], [-5.881, 1.96, 2.079], [1.96, 5.881, 2.079], [-1.96, 1.96, 2.079], [-5.881, 5.881, 2.079], [-5.881, 9.802, 2.079], [-9.802, 5.881, 2.079], [-1.96, 7.841, 3.465], [-5.881, 3.921, 3.465], [1.96, 7.841, 3.465], [-1.96, 3.921, 3.465], [-5.881, 7.841, 3.465], [-9.802, 3.921, 3.465], [1.96, 3.921, 3.465], [0.0, 3.921, 4.852], [0.0, 7.841, 4.852], [-7.841, 7.841, 4.852], [0.0, 0.0, 4.852], [-3.921, 3.921, 4.852], [-3.921, 7.841, 4.852], [-7.841, 3.921, 4.852], [0.08, 5.893, 6.237], [-3.994, 1.939, 6.221], [-7.791, 9.798, 6.28], [-0.049, 1.957, 6.244], [-3.911, 5.891, 6.249], [-3.924, 9.799, 6.284], [-7.837, 5.888, 6.163], [-9.775, 5.894, 7.518], [-1.885, 5.9, 7.575], [-5.938, 5.925, 7.582], [-2.077, 1.904, 7.597], [2.032, 5.921, 7.689], [-1.976, 9.729, 7.702], [-5.847, 9.84, 7.738], [-2.018, 3.908, 8.877], [-5.957, 3.94, 8.93], [-9.768, 7.797, 8.951], [-9.856, 4.068, 9.046], [-5.859, 7.83, 9.11], [-1.966, 7.735, 9.148], [1.942, 7.87, 9.144], [-0.032, 3.261, 10.052], [-3.99, 4.601, 10.089], [-3.92, 6.971, 10.362], [-7.865, 4.137, 10.376], [-0.008, 0.866, 10.368], [-7.858, 7.77, 10.434], [0.009, 7.355, 10.527], [-0.358, 4.998, 11.938], [-8.241, 9.792, 11.934], [-7.286, 5.919, 12.051], [-4.158, 10.158, 12.142], [-4.173, 3.319, 12.256], [-11.024, 5.16, 12.754], [-3.405, 7.07, 12.872], [0.712, 8.162, 12.839], [-6.361, 10.569, 13.748], [1.475, 5.714, 13.772], [-2.548, 4.698, 13.85], [-6.356, 3.521, 13.798], [-9.716, 7.373, 15.155], [-5.859, 8.294, 15.108], [-1.857, 2.477, 15.173], [-1.818, 9.068, 15.221], [-0.681, 5.793, 15.463], [-4.72, 4.707, 15.528], [3.299, 6.763, 15.458], [-8.437, 3.75, 15.42], [-3.988, 2.48, 16.843], [-3.982, 9.334, 16.794], [-0.054, 3.534, 16.861], [-7.912, 8.473, 16.847], [-3.386, 7.05, 18.08], [-7.261, 6.167, 18.096], [0.604, 8.015, 18.074], [-11.171, 5.135, 18.11], [-2.156, 3.536, 18.57], [-6.096, 2.506, 18.541], [1.749, 4.592, 18.56], [-6.048, 9.509, 18.541], [-1.518, 8.019, 19.761], [-5.416, 7.183, 19.818], [-1.505, 1.184, 19.806], [-9.36, 6.198, 19.807], [-4.845, 4.861, 21.058], [-8.636, 3.948, 21.045], [-0.965, 5.66, 20.915], [3.121, 6.758, 21.093], [0.341, 8.958, 21.541], [-3.526, 8.114, 21.546], [0.284, 2.236, 21.516], [-7.529, 7.33, 21.484]]}}, {"contact_face": "(10-10)", "contact_strains_percent": [6.8, -3.1], "area_angstrom2": 92.2, "formula": "Ge54Pt12Si54Te28", "electron_barrier_eV": 0.3, "hole_barrier_eV": 0.74, "interface_energy_J_per_m2": 0.61, "rough_electron_barriers_at_the_semiconductors_upper_and_lower_faces_from_the_field_in_its_middle_eV": [0.24, 0.36], "k_mesh": [4, 2, 1], "largest_force_eV_per_angstrom": 0.109, "relaxation_settled": true, "thickest_mixed_layer_angstrom": 0.0, "contact_atoms": 40, "contact_atoms_over_3.6_angstrom_from_the_semiconductors": 28, "structure_from_the_learned_potential": {"lattice_angstrom": [[7.841, 0.0, 0.0], [0.0, 11.762, 0.0], [-0.011, 2.14, 37.818]], "species": ["Pt", "Pt", "Pt", "Pt", "Te", "Te", "Te", "Te", "Te", "Te", "Si", "Si", "Si", "Si", "Si", "Si", "Ge", "Ge", "Ge", "Ge", "Ge", "Ge", "Si", "Si", "Si", "Si", "Si", "Si", "Ge", "Ge", "Ge", "Ge", "Ge", "Ge", "Si", "Si", "Si", "Si", "Si", "Si", "Ge", "Ge", "Ge", "Ge", "Ge", "Ge", "Si", "Si", "Si", "Si", "Si", "Si", "Ge", "Ge", "Ge", "Ge", "Ge", "Ge", "Si", "Si", "Si", "Si", "Si", "Si", "Ge", "Ge", "Ge", "Ge", "Ge", "Ge", "Si", "Si", "Si", "Si", "Si", "Si", "Ge", "Ge", "Ge", "Ge", "Ge", "Ge", "Si", "Si", "Si", "Si", "Si", "Si", "Ge", "Ge", "Ge", "Ge", "Ge", "Ge", "Si", "Si", "Si", "Si", "Si", "Si", "Ge", "Ge", "Ge", "Ge", "Ge", "Ge", "Si", "Si", "Si", "Si", "Si", "Si", "Ge", "Ge", "Ge", "Ge", "Ge", "Ge", "Te", "Te", "Te", "Te", "Te", "Te", "Pt", "Pt", "Pt", "Pt", "Te", "Te", "Te", "Te", "Te", "Te", "Te", "Te", "Pt", "Pt", "Pt", "Pt", "Te", "Te", "Te", "Te", "Te", "Te", "Te", "Te"], "cartesian_positions_angstrom": [[5.88, 11.386, -15.448], [5.876, 6.163, -15.326], [1.956, 6.099, -15.226], [1.959, 11.272, -15.325], [7.81, 7.681, -14.255], [3.944, 7.68, -14.252], [3.932, 0.704, -14.066], [7.828, 0.708, -14.068], [5.882, 3.996, -13.321], [1.962, 3.98, -13.275], [7.092, 7.753, -11.773], [4.668, 7.757, -11.771], [7.09, 0.014, -11.723], [4.673, 0.018, -11.721], [7.816, 3.942, -11.652], [3.948, 3.945, -11.652], [7.739, 9.76, -10.547], [4.024, 9.762, -10.545], [3.979, 5.933, -10.355], [7.78, 5.93, -10.356], [3.994, 1.908, -10.369], [7.77, 1.905, -10.37], [1.96, 9.786, -9.235], [1.959, 5.941, -9.058], [1.96, 1.909, -9.078], [5.882, 9.796, -8.994], [5.88, 5.862, -8.906], [5.882, 2.009, -8.906], [1.962, 11.702, -7.706], [1.961, 3.919, -7.696], [1.961, 7.898, -7.685], [5.882, 11.758, -7.599], [5.881, 7.855, -7.583], [5.881, 3.932, -7.52], [3.902, -0.011, -6.255], [3.883, 3.922, -6.23], [3.902, 7.854, -6.245], [0.02, -0.011, -6.255], [0.037, 3.922, -6.23], [0.019, 7.854, -6.245], [3.921, 1.96, -4.852], [3.921, 5.881, -4.852], [3.921, 9.802, -4.852], [0.0, 1.96, -4.852], [0.0, 5.881, -4.852], [0.0, 9.802, -4.852], [5.881, 9.802, -3.465], [5.881, 1.96, -3.465], [5.881, 5.881, -3.465], [1.96, 9.802, -3.465], [1.96, 1.96, -3.465], [1.96, 5.881, -3.465], [5.881, 0.0, -2.079], [5.881, 3.921, -2.079], [5.881, 7.841, -2.079], [1.96, 0.0, -2.079], [1.96, 3.921, -2.079], [1.96, 7.841, -2.079], [0.0, 7.841, -0.693], [0.0, 0.0, -0.693], [0.0, 3.921, -0.693], [3.921, 7.841, -0.693], [3.921, 0.0, -0.693], [3.921, 3.921, -0.693], [0.0, 9.802, 0.693], [0.0, 1.96, 0.693], [0.0, 5.881, 0.693], [3.921, 9.802, 0.693], [3.921, 1.96, 0.693], [3.921, 5.881, 0.693], [1.96, 5.881, 2.079], [1.96, 9.802, 2.079], [1.96, 1.96, 2.079], [5.881, 5.881, 2.079], [5.881, 9.802, 2.079], [5.881, 1.96, 2.079], [1.96, 7.841, 3.465], [1.96, 0.0, 3.465], [1.96, 3.921, 3.465], [5.881, 7.841, 3.465], [5.881, 0.0, 3.465], [5.881, 3.921, 3.465], [3.921, 3.921, 4.852], [3.921, 7.841, 4.852], [3.921, 0.0, 4.852], [7.841, 3.921, 4.852], [7.841, 7.841, 4.852], [7.841, 0.0, 4.852], [3.906, 5.868, 6.244], [3.89, 9.8, 6.229], [3.905, 1.97, 6.255], [7.857, 5.868, 6.244], [7.872, 9.8, 6.229], [7.856, 1.97, 6.255], [5.88, 9.792, 7.534], [5.881, 5.86, 7.595], [5.88, 1.971, 7.616], [1.959, 9.801, 7.683], [1.96, 5.825, 7.676], [1.959, 2.013, 7.696], [5.879, 11.717, 8.918], [5.882, 7.856, 8.91], [5.88, 3.928, 9.013], [1.958, 0.043, 9.065], [1.961, 7.784, 9.044], [1.96, 3.931, 9.214], [3.985, 0.064, 10.382], [7.771, 0.065, 10.382], [3.978, 7.774, 10.358], [7.784, 7.773, 10.36], [4.014, 3.958, 10.553], [7.746, 3.959, 10.553], [3.943, 9.773, 11.636], [7.815, 9.773, 11.636], [4.607, 1.95, 11.748], [7.15, 1.95, 11.75], [4.597, 5.958, 11.8], [7.158, 5.956, 11.801], [1.958, 9.75, 13.365], [5.879, 9.743, 13.411], [3.924, 1.27, 14.196], [7.835, 1.27, 14.197], [3.931, 6.099, 14.385], [7.822, 6.1, 14.383], [1.959, 2.48, 15.43], [1.952, 7.7, 15.329], [5.875, 7.652, 15.394], [5.879, 2.386, 15.527], [7.842, 3.636, 16.735], [7.833, 9.133, 16.51], [3.916, 3.637, 16.735], [3.914, 9.131, 16.509], [5.872, 6.419, 17.932], [5.871, 0.631, 17.831], [1.951, 6.426, 17.88], [1.951, 0.63, 17.798], [3.902, 2.074, 18.956], [3.9, 7.986, 18.942], [7.841, 2.074, 18.956], [7.842, 7.987, 18.942], [5.872, 3.505, 20.093], [5.871, 9.553, 19.948], [1.951, 3.505, 20.13], [1.95, 9.54, 20.008], [3.905, 6.838, 21.377], [3.903, 0.518, 21.172], [7.83, 6.838, 21.377], [7.835, 0.518, 21.171]]}, "structure_relaxed_in_r2scan": {"lattice_angstrom": [[7.841, 0.0, 0.0], [0.0, 11.762, 0.0], [-0.004, 2.065, 38.044]], "species": ["Pt", "Pt", "Pt", "Pt", "Te", "Te", "Te", "Te", "Te", "Te", "Si", "Si", "Si", "Si", "Si", "Si", "Ge", "Ge", "Ge", "Ge", "Ge", "Ge", "Si", "Si", "Si", "Si", "Si", "Si", "Ge", "Ge", "Ge", "Ge", "Ge", "Ge", "Si", "Si", "Si", "Si", "Si", "Si", "Ge", "Ge", "Ge", "Ge", "Ge", "Ge", "Si", "Si", "Si", "Si", "Si", "Si", "Ge", "Ge", "Ge", "Ge", "Ge", "Ge", "Si", "Si", "Si", "Si", "Si", "Si", "Ge", "Ge", "Ge", "Ge", "Ge", "Ge", "Si", "Si", "Si", "Si", "Si", "Si", "Ge", "Ge", "Ge", "Ge", "Ge", "Ge", "Si", "Si", "Si", "Si", "Si", "Si", "Ge", "Ge", "Ge", "Ge", "Ge", "Ge", "Si", "Si", "Si", "Si", "Si", "Si", "Ge", "Ge", "Ge", "Ge", "Ge", "Ge", "Si", "Si", "Si", "Si", "Si", "Si", "Ge", "Ge", "Ge", "Ge", "Ge", "Ge", "Te", "Te", "Te", "Te", "Te", "Te", "Pt", "Pt", "Pt", "Pt", "Te", "Te", "Te", "Te", "Te", "Te", "Te", "Te", "Pt", "Pt", "Pt", "Pt", "Te", "Te", "Te", "Te", "Te", "Te", "Te", "Te"], "cartesian_positions_angstrom": [[5.882, 11.359, -15.462], [5.882, 6.443, -15.385], [1.963, 6.291, -15.153], [1.963, 11.168, -15.28], [7.822, 7.844, -14.236], [3.944, 7.844, -14.234], [3.938, 0.63, -14.067], [7.828, 0.63, -14.068], [5.881, 3.98, -13.343], [1.962, 3.953, -13.291], [7.097, 7.767, -11.766], [4.667, 7.767, -11.763], [7.097, 0.014, -11.702], [4.666, 0.014, -11.699], [7.81, 3.921, -11.68], [3.953, 3.921, -11.678], [7.738, 9.759, -10.524], [4.023, 9.759, -10.522], [3.977, 5.913, -10.381], [7.785, 5.913, -10.382], [3.984, 1.913, -10.37], [7.777, 1.913, -10.372], [1.96, 9.789, -9.203], [1.96, 5.934, -9.065], [1.96, 1.913, -9.062], [5.881, 9.797, -8.983], [5.881, 5.853, -8.928], [5.881, 2.006, -8.912], [1.96, 11.712, -7.692], [1.96, 3.923, -7.696], [1.96, 7.886, -7.682], [5.88, 11.76, -7.602], [5.88, 7.844, -7.598], [5.88, 3.932, -7.532], [3.905, -0.012, -6.25], [3.887, 3.923, -6.232], [3.906, 7.85, -6.247], [0.015, -0.012, -6.251], [0.033, 3.923, -6.232], [0.014, 7.851, -6.247], [3.921, 1.96, -4.852], [3.921, 5.881, -4.852], [3.921, 9.802, -4.852], [0.0, 1.96, -4.852], [0.0, 5.881, -4.852], [0.0, 9.802, -4.852], [5.881, 9.802, -3.465], [5.881, 1.96, -3.465], [5.881, 5.881, -3.465], [1.96, 9.802, -3.465], [1.96, 1.96, -3.465], [1.96, 5.881, -3.465], [5.881, 0.0, -2.079], [5.881, 3.921, -2.079], [5.881, 7.841, -2.079], [1.96, 0.0, -2.079], [1.96, 3.921, -2.079], [1.96, 7.841, -2.079], [0.0, 7.841, -0.693], [0.0, 0.0, -0.693], [0.0, 3.921, -0.693], [3.921, 7.841, -0.693], [3.921, 0.0, -0.693], [3.921, 3.921, -0.693], [0.0, 9.802, 0.693], [0.0, 1.96, 0.693], [0.0, 5.881, 0.693], [3.921, 9.802, 0.693], [3.921, 1.96, 0.693], [3.921, 5.881, 0.693], [1.96, 5.881, 2.079], [1.96, 9.802, 2.079], [1.96, 1.96, 2.079], [5.881, 5.881, 2.079], [5.881, 9.802, 2.079], [5.881, 1.96, 2.079], [1.96, 7.841, 3.465], [1.96, 0.0, 3.465], [1.96, 3.921, 3.465], [5.881, 7.841, 3.465], [5.881, 0.0, 3.465], [5.881, 3.921, 3.465], [3.921, 3.921, 4.852], [3.921, 7.841, 4.852], [3.921, 0.0, 4.852], [7.841, 3.921, 4.852], [7.841, 7.841, 4.852], [7.841, 0.0, 4.852], [3.906, 5.872, 6.244], [3.888, 9.8, 6.23], [3.905, 1.973, 6.25], [7.856, 5.872, 6.244], [7.874, 9.8, 6.23], [7.857, 1.973, 6.25], [5.881, 9.796, 7.534], [5.881, 5.876, 7.596], [5.881, 1.967, 7.605], [1.96, 9.804, 7.686], [1.96, 5.84, 7.674], [1.96, 2.013, 7.687], [5.881, 11.72, 8.916], [5.881, 7.87, 8.923], [5.881, 3.93, 8.989], [1.961, 0.048, 9.056], [1.96, 7.793, 9.055], [1.961, 3.939, 9.197], [3.983, 0.057, 10.374], [7.78, 0.057, 10.373], [3.976, 7.798, 10.375], [7.785, 7.797, 10.375], [4.019, 3.96, 10.526], [7.743, 3.96, 10.525], [3.953, 9.798, 11.65], [7.81, 9.798, 11.65], [4.608, 1.952, 11.724], [7.153, 1.952, 11.722], [4.607, 5.951, 11.782], [7.155, 5.95, 11.782], [1.961, 9.768, 13.346], [5.882, 9.748, 13.398], [3.921, 1.343, 14.179], [7.837, 1.342, 14.178], [3.932, 5.916, 14.348], [7.829, 5.916, 14.348], [1.958, 2.6, 15.356], [1.96, 7.511, 15.214], [5.881, 7.382, 15.4], [5.879, 2.416, 15.524], [7.848, 3.531, 16.827], [7.85, 8.811, 16.463], [3.91, 3.531, 16.826], [3.911, 8.811, 16.463], [5.88, 6.293, 18.214], [5.879, 0.551, 17.974], [1.96, 6.29, 18.151], [1.958, 0.497, 17.977], [3.901, 2.04, 19.06], [3.899, 7.98, 19.025], [7.856, 2.04, 19.06], [7.861, 7.979, 19.025], [5.879, 3.522, 20.147], [5.88, 9.644, 19.87], [1.958, 3.596, 20.12], [1.96, 9.687, 19.843], [3.896, 7.112, 21.585], [3.905, 0.55, 21.293], [7.863, 7.113, 21.586], [7.853, 0.55, 21.294]]}}, {"contact_face": "(01-11)", "contact_strains_percent": [2.1, -5.1], "area_angstrom2": 76.9, "formula": "Ge45Pt15Si45Te30", "electron_barrier_eV": 0.86, "hole_barrier_eV": 0.18, "interface_energy_J_per_m2": 0.76, "k_mesh": [4, 4, 1], "largest_force_eV_per_angstrom": 0.088, "relaxation_settled": true, "thickest_mixed_layer_angstrom": 0.0, "contact_atoms": 45, "contact_atoms_over_3.6_angstrom_from_the_semiconductors": 28, "structure_from_the_learned_potential": {"lattice_angstrom": [[3.921, 7.841, 0.0], [-7.841, 3.921, 0.0], [2.571, -1.414, 41.536]], "species": ["Pt", "Pt", "Pt", "Te", "Te", "Te", "Te", "Te", "Te", "Pt", "Pt", "Pt", "Te", "Te", "Te", "Ge", "Ge", "Ge", "Ge", "Ge", "Si", "Si", "Si", "Si", "Si", "Ge", "Ge", "Ge", "Ge", "Ge", "Si", "Si", "Si", "Si", "Si", "Ge", "Ge", "Ge", "Ge", "Ge", "Si", "Si", "Si", "Si", "Si", "Ge", "Ge", "Ge", "Ge", "Ge", "Si", "Si", "Si", "Si", "Si", "Ge", "Ge", "Ge", "Ge", "Ge", "Si", "Si", "Si", "Si", "Si", "Ge", "Ge", "Ge", "Ge", "Ge", "Si", "Si", "Si", "Si", "Si", "Ge", "Ge", "Ge", "Ge", "Ge", "Si", "Si", "Si", "Si", "Si", "Ge", "Ge", "Ge", "Ge", "Ge", "Si", "Si", "Si", "Si", "Si", "Ge", "Ge", "Ge", "Ge", "Ge", "Si", "Si", "Si", "Si", "Si", "Pt", "Te", "Te", "Te", "Pt", "Pt", "Te", "Te", "Te", "Te", "Te", "Pt", "Pt", "Pt", "Te", "Te", "Te", "Te", "Te", "Te", "Pt", "Pt", "Pt", "Te", "Te", "Te", "Te", "Te", "Te", "Te"], "cartesian_positions_angstrom": [[-2.422, 7.268, -16.071], [-6.418, 6.02, -16.1], [1.444, 8.578, -15.963], [-0.953, 9.398, -15.001], [-1.053, 2.913, -15.276], [-4.882, 8.102, -15.298], [-2.129, 6.263, -13.628], [-6.185, 5.142, -13.558], [1.771, 7.849, -13.319], [-0.68, 7.97, -12.068], [-0.708, 2.202, -12.645], [-4.56, 7.136, -12.731], [-3.067, 9.285, -12.31], [0.796, 4.373, -12.338], [-3.23, 3.535, -11.958], [-3.967, 5.866, -10.64], [-0.026, 9.51, -10.284], [-0.102, 1.332, -10.398], [0.012, 6.185, -10.486], [-3.872, 10.54, -10.146], [-5.913, 5.781, -9.158], [-2.006, 5.912, -9.174], [-1.959, 1.809, -8.948], [-1.938, 9.919, -8.896], [1.939, 5.977, -9.038], [-1.954, 3.92, -7.737], [-5.896, 7.813, -7.783], [-2.001, 7.836, -7.67], [-5.81, 4.004, -7.534], [1.94, 7.797, -7.484], [-0.062, 7.833, -6.216], [-3.844, 3.937, -6.225], [-3.966, 7.834, -6.288], [0.029, 0.002, -6.202], [0.007, 3.924, -6.309], [-3.921, 1.96, -4.852], [-3.921, 5.881, -4.852], [-3.921, 9.802, -4.852], [0.0, 1.96, -4.852], [0.0, 5.881, -4.852], [1.96, 5.881, -3.465], [-1.96, 1.96, -3.465], [-1.96, 5.881, -3.465], [-1.96, 9.802, -3.465], [-5.881, 5.881, -3.465], [1.96, 7.841, -2.079], [-1.96, 3.921, -2.079], [-1.96, 7.841, -2.079], [-5.881, 3.921, -2.079], [1.96, 3.921, -2.079], [-3.921, 7.841, -0.693], [0.0, 0.0, -0.693], [0.0, 3.921, -0.693], [0.0, 7.841, -0.693], [-3.921, 3.921, -0.693], [-3.921, 9.802, 0.693], [0.0, 1.96, 0.693], [0.0, 5.881, 0.693], [-3.921, 1.96, 0.693], [-3.921, 5.881, 0.693], [-1.96, 5.881, 2.079], [-1.96, 9.802, 2.079], [-5.881, 5.881, 2.079], [1.96, 5.881, 2.079], [-1.96, 1.96, 2.079], [-1.96, 7.841, 3.465], [-5.881, 3.921, 3.465], [1.96, 3.921, 3.465], [1.96, 7.841, 3.465], [-1.96, 3.921, 3.465], [0.0, 3.921, 4.852], [0.0, 7.841, 4.852], [-3.921, 3.921, 4.852], [-3.921, 7.841, 4.852], [0.0, 0.0, 4.852], [-0.002, 5.88, 6.237], [-3.925, 1.955, 6.242], [-3.911, 5.886, 6.251], [-3.924, 9.793, 6.248], [0.002, 1.964, 6.239], [-1.961, 1.954, 7.625], [1.947, 5.849, 7.634], [-5.881, 5.912, 7.633], [-1.962, 9.756, 7.642], [-1.945, 5.917, 7.649], [-5.908, 3.913, 8.939], [-1.886, 3.936, 8.983], [1.874, 7.812, 8.993], [-5.832, 7.846, 9.094], [-1.972, 7.835, 9.134], [-3.904, 3.977, 10.243], [-3.983, 11.661, 10.286], [0.04, 3.917, 10.467], [-0.001, 7.846, 10.536], [-3.914, 7.858, 10.61], [-0.019, 1.813, 11.647], [-3.907, 2.131, 11.698], [-3.922, 5.762, 11.838], [-3.9, 9.911, 11.934], [0.038, 5.848, 11.964], [-5.962, 5.103, 12.973], [-1.916, 2.232, 13.046], [-1.848, 10.503, 13.141], [-1.982, 5.561, 13.282], [2.006, 5.928, 13.436], [-1.25, 3.798, 14.637], [1.343, 8.233, 14.667], [-2.736, 7.357, 15.032], [1.108, 2.408, 15.109], [-1.257, 9.571, 15.259], [-5.24, 8.551, 15.36], [-3.661, 3.864, 15.976], [-3.603, 10.564, 16.143], [0.177, 5.437, 16.32], [-0.876, 8.918, 17.916], [-4.864, 7.653, 17.98], [-3.468, 3.27, 18.558], [-3.346, 9.777, 18.721], [0.599, 4.612, 18.772], [2.113, 6.782, 19.62], [-5.893, 4.107, 19.551], [-1.898, 5.245, 19.412], [-3.044, 8.91, 21.268], [-3.054, 2.323, 20.99], [0.846, 3.671, 21.22], [2.35, 5.81, 22.096], [-5.514, 3.214, 22.034], [-1.641, 4.439, 21.999], [-2.724, 1.158, 23.983], [-0.174, 6.559, 22.849], [-0.127, 0.185, 22.926], [-4.065, 5.359, 22.828], [2.609, 4.999, 24.672], [-5.335, 2.469, 24.625], [-1.385, 3.743, 24.606]]}, "structure_relaxed_in_r2scan": {"lattice_angstrom": [[3.921, 7.841, 0.0], [-7.841, 3.921, 0.0], [2.548, -1.4, 41.422]], "species": ["Pt", "Pt", "Pt", "Te", "Te", "Te", "Te", "Te", "Te", "Pt", "Pt", "Pt", "Te", "Te", "Te", "Ge", "Ge", "Ge", "Ge", "Ge", "Si", "Si", "Si", "Si", "Si", "Ge", "Ge", "Ge", "Ge", "Ge", "Si", "Si", "Si", "Si", "Si", "Ge", "Ge", "Ge", "Ge", "Ge", "Si", "Si", "Si", "Si", "Si", "Ge", "Ge", "Ge", "Ge", "Ge", "Si", "Si", "Si", "Si", "Si", "Ge", "Ge", "Ge", "Ge", "Ge", "Si", "Si", "Si", "Si", "Si", "Ge", "Ge", "Ge", "Ge", "Ge", "Si", "Si", "Si", "Si", "Si", "Ge", "Ge", "Ge", "Ge", "Ge", "Si", "Si", "Si", "Si", "Si", "Ge", "Ge", "Ge", "Ge", "Ge", "Si", "Si", "Si", "Si", "Si", "Ge", "Ge", "Ge", "Ge", "Ge", "Si", "Si", "Si", "Si", "Si", "Pt", "Te", "Te", "Te", "Pt", "Pt", "Te", "Te", "Te", "Te", "Te", "Pt", "Pt", "Pt", "Te", "Te", "Te", "Te", "Te", "Te", "Pt", "Pt", "Pt", "Te", "Te", "Te", "Te", "Te", "Te", "Te"], "cartesian_positions_angstrom": [[-2.385, 7.248, -16.017], [-6.376, 5.928, -16.035], [1.467, 8.507, -15.91], [-0.917, 9.347, -15.007], [-1.031, 2.863, -15.26], [-4.869, 8.056, -15.276], [-2.128, 6.252, -13.578], [-6.186, 5.123, -13.483], [1.811, 7.842, -13.272], [-0.644, 7.991, -12.073], [-0.673, 2.221, -12.622], [-4.556, 7.129, -12.695], [-3.055, 9.255, -12.267], [0.797, 4.413, -12.377], [-3.195, 3.531, -11.967], [-3.973, 5.871, -10.601], [-0.028, 9.531, -10.276], [-0.105, 1.343, -10.365], [-0.006, 6.204, -10.471], [-3.876, 10.55, -10.128], [-5.917, 5.779, -9.126], [-2.012, 5.91, -9.149], [-1.975, 1.812, -8.934], [-1.944, 9.918, -8.879], [1.934, 5.984, -9.036], [-1.961, 3.917, -7.724], [-5.896, 7.825, -7.775], [-1.995, 7.838, -7.661], [-5.819, 3.997, -7.515], [1.941, 7.799, -7.476], [-0.058, 7.833, -6.211], [-3.852, 3.937, -6.217], [-3.961, 7.835, -6.282], [0.024, 0.0, -6.193], [0.004, 3.924, -6.304], [-3.921, 1.96, -4.852], [-3.921, 5.881, -4.852], [-3.921, 9.802, -4.852], [0.0, 1.96, -4.852], [0.0, 5.881, -4.852], [1.96, 5.881, -3.465], [-1.96, 1.96, -3.465], [-1.96, 5.881, -3.465], [-1.96, 9.802, -3.465], [-5.881, 5.881, -3.465], [1.96, 7.841, -2.079], [-1.96, 3.921, -2.079], [-1.96, 7.841, -2.079], [-5.881, 3.921, -2.079], [1.96, 3.921, -2.079], [-3.921, 7.841, -0.693], [0.0, 0.0, -0.693], [0.0, 3.921, -0.693], [0.0, 7.841, -0.693], [-3.921, 3.921, -0.693], [-3.921, 9.802, 0.693], [0.0, 1.96, 0.693], [0.0, 5.881, 0.693], [-3.921, 1.96, 0.693], [-3.921, 5.881, 0.693], [-1.96, 5.881, 2.079], [-1.96, 9.802, 2.079], [-5.881, 5.881, 2.079], [1.96, 5.881, 2.079], [-1.96, 1.96, 2.079], [-1.96, 7.841, 3.465], [-5.881, 3.921, 3.465], [1.96, 3.921, 3.465], [1.96, 7.841, 3.465], [-1.96, 3.921, 3.465], [0.0, 3.921, 4.852], [0.0, 7.841, 4.852], [-3.921, 3.921, 4.852], [-3.921, 7.841, 4.852], [0.0, 0.0, 4.852], [-0.001, 5.881, 6.232], [-3.921, 1.955, 6.239], [-3.912, 5.888, 6.25], [-3.922, 9.794, 6.247], [0.002, 1.965, 6.238], [-1.96, 1.959, 7.622], [1.948, 5.856, 7.626], [-5.881, 5.91, 7.628], [-1.956, 9.766, 7.636], [-1.943, 5.916, 7.64], [-5.9, 3.919, 8.94], [-1.893, 3.943, 8.978], [1.887, 7.815, 8.983], [-5.839, 7.852, 9.079], [-1.967, 7.839, 9.118], [-3.902, 3.978, 10.242], [-3.974, 11.682, 10.27], [0.035, 3.924, 10.444], [0.008, 7.848, 10.51], [-3.914, 7.861, 10.576], [-0.007, 1.833, 11.632], [-3.894, 2.122, 11.69], [-3.919, 5.775, 11.833], [-3.884, 9.92, 11.905], [0.048, 5.85, 11.947], [-5.952, 5.105, 12.946], [-1.908, 2.219, 13.033], [-1.843, 10.499, 13.114], [-1.976, 5.562, 13.265], [2.021, 5.934, 13.398], [-1.273, 3.795, 14.631], [1.313, 8.256, 14.69], [-2.73, 7.352, 15.063], [1.11, 2.453, 15.064], [-1.286, 9.585, 15.242], [-5.244, 8.583, 15.345], [-3.677, 3.91, 15.92], [-3.612, 10.615, 16.101], [0.176, 5.472, 16.291], [-0.914, 8.978, 17.894], [-4.868, 7.716, 17.965], [-3.503, 3.34, 18.509], [-3.373, 9.855, 18.703], [0.566, 4.639, 18.752], [2.058, 6.754, 19.593], [-5.834, 4.095, 19.543], [-1.914, 5.268, 19.446], [-3.061, 8.9, 21.202], [-3.015, 2.289, 20.942], [0.833, 3.653, 21.184], [2.337, 5.784, 22.057], [-5.48, 3.134, 21.997], [-1.623, 4.39, 21.988], [-2.68, 1.192, 23.801], [-0.162, 6.543, 22.826], [-0.132, 0.054, 22.932], [-4.046, 5.261, 22.8], [2.596, 4.953, 24.622], [-5.315, 2.39, 24.594], [-1.35, 3.705, 24.584]]}}], "notes_on_the_results": {"notes": ["at hole barriers under 0.13 eV the Fermi level is inside r²SCAN's own valence band, whose holes may hold the barrier up", "in 1 of its 4 cells the two crystals have mixed, so the interface isn't abrupt: the barrier there is that of the mixed layer found, and not of the contact's own crystal and face, and the interface energy includes the heat of that reaction, as far as this thin cell and short search let it go", "the search could add or remove atoms at the chemical potentials given, as if from a reservoir, and the interface energy includes what that gained; had the two crystals been their only source, with pure elements left over, the same cells would give 0.68 J/m², or less if those elements reacted in turn"]}, "run_times": ["structure search with the learned potential PET-MAD, 6 runs (130 to 181 atoms): 491 to 865 s each on 16 vCPUs (AMD EPYC).", "r²SCAN relaxation in our DFT code, 4 runs (135 to 181 atoms): 173 to 366 s each on 16 vCPUs (AMD EPYC).", "r²SCAN single point in our DFT code (172 atoms): 392 s on 60 vCPUs (Intel Xeon).", "r²SCAN single point in our DFT code (181 atoms): 130 s on 60 vCPUs (AMD EPYC).", "r²SCAN single point in our DFT code, 2 runs (135 to 148 atoms): 194 to 261 s each on 16 vCPUs (AMD EPYC)."]}